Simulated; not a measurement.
{"formula": "Rb6OBr4", "space_group": "R-3c", "property": "shifts of the vibrations at Γ with pressure", "method": {"name": "harmonic modes at Γ, from force constants by displacements in r²SCAN+rVV10, in cells with 2% less and more volume, with the shape and atoms relaxed", "program": "The DFT code, with our own scripts for the modes and their slopes", "known_error": "In our tests on 14 insulators without moments, half of 62 measured slopes, all under 10 cm⁻¹ per GPa, were met within 0.4, and nine in ten within 1.1."}, "notes": ["A Grüneisen parameter is −d ln ν/d ln V, and a slope is that times the frequency over the bulk modulus, both at zero pressure and 0 K.", "Under 50 cm⁻¹ neither a Grüneisen parameter nor a slope counts as a value, since a small error in the forces can change them much.", "In our tests, two codes' Grüneisen parameters differed by up to 0.15 for lines above 170 cm⁻¹, and mostly by up to 0.4 for those from 90 to 150, and none under 90 was compared. For a line near 90 cm⁻¹ that pressure softens fast, they were −5.9 and −4.4.", "Polar modes are taken at their transverse frequencies.", "The remaining notes are on the crystal's structure and ground state.", "The gap in r²SCAN+rVV10 is typically 20 to 30% too narrow, by our tests."], "structure": {"cell": {"a": 12.864, "c": 16.465}, "sites": [["Rb", "36f", 0.0253, 0.1823, 0.4041], ["O", "6b", 0, 0, 0], ["Br", "6a", 0, 0, 0.25], ["Br", "18e", 0.3711, 0, 0.25]], "relaxed_in": "r²SCAN+rVV10", "starting_structure": "a measured one from the Crystallography Open Database"}, "values": {"highest_mode_slope_cm-1_per_GPa": 9.6, "highest_mode_gruneisen_parameter": 0.53, "least_gruneisen_parameter_of_modes_from_50_cm-1": 0.1, "modes": [{"frequency_cm-1": 24, "symmetry": "Eg", "allowed_in": "Raman", "gruneisen_parameter": null, "slope_cm-1_per_GPa": null, "kinetic_energy_and_motion": "Br 55%, Rb 45%"}, {"frequency_cm-1": 45, "symmetry": "A1g", "allowed_in": "Raman", "gruneisen_parameter": null, "slope_cm-1_per_GPa": null, "kinetic_energy_and_motion": "Rb 53%, Br 47%"}, {"frequency_cm-1": 46, "symmetry": "Eu", "allowed_in": "infrared", "gruneisen_parameter": null, "slope_cm-1_per_GPa": null, "kinetic_energy_and_motion": "Br 55%, Rb 45%"}, {"frequency_cm-1": 51, "symmetry": "A2u", "allowed_in": "infrared", "gruneisen_parameter": 1.7, "slope_cm-1_per_GPa": 5.9, "kinetic_energy_and_motion": "Rb 78%, Br 22%"}, {"frequency_cm-1": 51, "symmetry": "A2g", "allowed_in": "neither Raman nor infrared", "gruneisen_parameter": 2.1, "slope_cm-1_per_GPa": 7.2, "kinetic_energy_and_motion": "Rb 80%, Br 20%"}, {"frequency_cm-1": 52, "symmetry": "Eu", "allowed_in": "infrared", "gruneisen_parameter": 1.4, "slope_cm-1_per_GPa": 5.0, "kinetic_energy_and_motion": "Rb 87%"}, {"frequency_cm-1": 54, "symmetry": "A1u", "allowed_in": "neither Raman nor infrared", "gruneisen_parameter": 0.2, "slope_cm-1_per_GPa": 0.7, "kinetic_energy_and_motion": "Br 52%, Rb 46%"}, {"frequency_cm-1": 55, "symmetry": "A2g", "allowed_in": "neither Raman nor infrared", "gruneisen_parameter": 0.1, "slope_cm-1_per_GPa": 0.5, "kinetic_energy_and_motion": "Br 53%, Rb 47%"}, {"frequency_cm-1": 57, "symmetry": "A1u", "allowed_in": "neither Raman nor infrared", "gruneisen_parameter": 1.8, "slope_cm-1_per_GPa": 6.8, "kinetic_energy_and_motion": "Rb 94%"}, {"frequency_cm-1": 57, "symmetry": "Eg", "allowed_in": "Raman", "gruneisen_parameter": 0.6, "slope_cm-1_per_GPa": 2.2, "kinetic_energy_and_motion": "Br 63%, Rb 37%"}, {"frequency_cm-1": 60, "symmetry": "Eu", "allowed_in": "infrared", "gruneisen_parameter": 1.8, "slope_cm-1_per_GPa": 7.2, "kinetic_energy_and_motion": "Br 91%"}, {"frequency_cm-1": 65, "symmetry": "Eg", "allowed_in": "Raman", "gruneisen_parameter": 1.8, "slope_cm-1_per_GPa": 7.9, "kinetic_energy_and_motion": "Rb 82%, Br 18%"}, {"frequency_cm-1": 65, "symmetry": "Eg", "allowed_in": "Raman", "gruneisen_parameter": 1.4, "slope_cm-1_per_GPa": 6.2, "kinetic_energy_and_motion": "Br 59%, Rb 41%"}, {"frequency_cm-1": 67, "symmetry": "Eu", "allowed_in": "infrared", "gruneisen_parameter": 2.1, "slope_cm-1_per_GPa": 9.2, "kinetic_energy_and_motion": "Br 53%, Rb 46%"}, {"frequency_cm-1": 70, "symmetry": "A1g", "allowed_in": "Raman", "gruneisen_parameter": 2.7, "slope_cm-1_per_GPa": 12.6, "kinetic_energy_and_motion": "Br 51%, Rb 49%"}, {"frequency_cm-1": 71, "symmetry": "A2g", "allowed_in": "neither Raman nor infrared", "gruneisen_parameter": 2.2, "slope_cm-1_per_GPa": 10.6, "kinetic_energy_and_motion": "Br 67%, Rb 33%"}, {"frequency_cm-1": 72, "symmetry": "Eg", "allowed_in": "Raman", "gruneisen_parameter": 2.3, "slope_cm-1_per_GPa": 11.2, "kinetic_energy_and_motion": "Br 67%, Rb 33%"}, {"frequency_cm-1": 74, "symmetry": "A2u", "allowed_in": "infrared", "gruneisen_parameter": 2.8, "slope_cm-1_per_GPa": 13.8, "kinetic_energy_and_motion": "Br 62%, Rb 37%"}, {"frequency_cm-1": 75, "symmetry": "Eu", "allowed_in": "infrared", "gruneisen_parameter": 1.7, "slope_cm-1_per_GPa": 8.7, "kinetic_energy_and_motion": "Rb 79%, Br 21%"}, {"frequency_cm-1": 79, "symmetry": "A1u", "allowed_in": "neither Raman nor infrared", "gruneisen_parameter": 2.9, "slope_cm-1_per_GPa": 15.6, "kinetic_energy_and_motion": "Rb 57%, Br 42%"}, {"frequency_cm-1": 82, "symmetry": "A2u", "allowed_in": "infrared", "gruneisen_parameter": 0.5, "slope_cm-1_per_GPa": 2.7, "kinetic_energy_and_motion": "Rb 77%, Br 22%"}, {"frequency_cm-1": 82, "symmetry": "Eg", "allowed_in": "Raman", "gruneisen_parameter": 1.7, "slope_cm-1_per_GPa": 9.6, "kinetic_energy_and_motion": "Rb 89%"}, {"frequency_cm-1": 83, "symmetry": "Eg", "allowed_in": "Raman", "gruneisen_parameter": 1.4, "slope_cm-1_per_GPa": 7.5, "kinetic_energy_and_motion": "Rb 87%"}, {"frequency_cm-1": 84, "symmetry": "Eu", "allowed_in": "infrared", "gruneisen_parameter": 1.1, "slope_cm-1_per_GPa": 6.5, "kinetic_energy_and_motion": "Rb 65%, Br 35%"}, {"frequency_cm-1": 87, "symmetry": "Eg", "allowed_in": "Raman", "gruneisen_parameter": 1.7, "slope_cm-1_per_GPa": 9.9, "kinetic_energy_and_motion": "Rb 54%, Br 46%"}, {"frequency_cm-1": 91, "symmetry": "A2u", "allowed_in": "infrared", "gruneisen_parameter": 2.1, "slope_cm-1_per_GPa": 13.2, "kinetic_energy_and_motion": "Br 86%"}, {"frequency_cm-1": 92, "symmetry": "Eu", "allowed_in": "infrared", "gruneisen_parameter": 2.1, "slope_cm-1_per_GPa": 12.9, "kinetic_energy_and_motion": "Rb 57%, Br 43%"}, {"frequency_cm-1": 94, "symmetry": "Eu", "allowed_in": "infrared", "gruneisen_parameter": 1.4, "slope_cm-1_per_GPa": 8.9, "kinetic_energy_and_motion": "Rb 78%, Br 21%"}, {"frequency_cm-1": 96, "symmetry": "A1g", "allowed_in": "Raman", "gruneisen_parameter": 1.1, "slope_cm-1_per_GPa": 6.9, "kinetic_energy_and_motion": "Rb 98%"}, {"frequency_cm-1": 97, "symmetry": "Eg", "allowed_in": "Raman", "gruneisen_parameter": 0.9, "slope_cm-1_per_GPa": 5.9, "kinetic_energy_and_motion": "Rb 76%, Br 24%"}, {"frequency_cm-1": 97, "symmetry": "A2g", "allowed_in": "neither Raman nor infrared", "gruneisen_parameter": 2.0, "slope_cm-1_per_GPa": 13.2, "kinetic_energy_and_motion": "Br 83%, Rb 17%"}, {"frequency_cm-1": 103, "symmetry": "Eu", "allowed_in": "infrared", "gruneisen_parameter": 1.6, "slope_cm-1_per_GPa": 11.4, "kinetic_energy_and_motion": "Rb 67%, Br 32%"}, {"frequency_cm-1": 104, "symmetry": "Eg", "allowed_in": "Raman", "gruneisen_parameter": 2.0, "slope_cm-1_per_GPa": 14.2, "kinetic_energy_and_motion": "Rb 57%, Br 43%"}, {"frequency_cm-1": 107, "symmetry": "A1u", "allowed_in": "neither Raman nor infrared", "gruneisen_parameter": 0.9, "slope_cm-1_per_GPa": 6.4, "kinetic_energy_and_motion": "Rb 99%"}, {"frequency_cm-1": 117, "symmetry": "A2g", "allowed_in": "neither Raman nor infrared", "gruneisen_parameter": 0.8, "slope_cm-1_per_GPa": 6.3, "kinetic_energy_and_motion": "Rb 93%"}, {"frequency_cm-1": 120, "symmetry": "A1g", "allowed_in": "Raman", "gruneisen_parameter": 0.8, "slope_cm-1_per_GPa": 6.8, "kinetic_energy_and_motion": "Rb 100%"}, {"frequency_cm-1": 124, "symmetry": "A2u", "allowed_in": "infrared", "gruneisen_parameter": 1.4, "slope_cm-1_per_GPa": 11.5, "kinetic_energy_and_motion": "Br 69%, Rb 30%"}, {"frequency_cm-1": 127, "symmetry": "A2g", "allowed_in": "neither Raman nor infrared", "gruneisen_parameter": 1.3, "slope_cm-1_per_GPa": 10.9, "kinetic_energy_and_motion": "Br 70%, Rb 30%"}, {"frequency_cm-1": 255, "symmetry": "Eu", "allowed_in": "infrared", "gruneisen_parameter": 0.57, "slope_cm-1_per_GPa": 9.8, "kinetic_energy_and_motion": "O 96%; stretches Rb–O"}, {"frequency_cm-1": 256, "symmetry": "A2u", "allowed_in": "infrared", "gruneisen_parameter": 0.55, "slope_cm-1_per_GPa": 9.5, "kinetic_energy_and_motion": "O 96%; stretches Rb–O"}, {"frequency_cm-1": 263, "symmetry": "Eu", "allowed_in": "infrared", "gruneisen_parameter": 0.56, "slope_cm-1_per_GPa": 10.0, "kinetic_energy_and_motion": "O 95%; stretches Rb–O"}, {"frequency_cm-1": 269, "symmetry": "A1u", "allowed_in": "neither Raman nor infrared", "gruneisen_parameter": 0.53, "slope_cm-1_per_GPa": 9.6, "kinetic_energy_and_motion": "O 96%; stretches Rb–O"}], "bulk_modulus_GPa": 15, "percent_change_of_axes_for_1_percent_of_volume": {"a": 0.39, "c": 0.21}}, "ground_state": {"method": "r²SCAN+rVV10", "program": "dft", "energy_above_hull_meV_per_atom": 0, "magnetic_order": "none"}, "notes_on_the_results": {"notes": ["A separate calculation of its harmonic spectrum, by frozen waves, found no imaginary mode at its own wavevectors."]}, "run_times": {"this_property": ["r²SCAN+rVV10 relaxation in a fixed cell, 5 runs (22 atoms, 54 k-points): from 12 s (1 step) to 20 s (3 steps) on 16 vCPUs (AMD EPYC), summing to 71 s.", "r²SCAN+rVV10 finite-difference Γ-point phonons with their ground state, 3 runs (22 atoms, 3×3×3 k-mesh): 1.9 to 3.4 min each on 16 vCPUs (Intel Xeon), summing to 8.2 min.", "Together these used 2.5 vCPU-hours."]}}